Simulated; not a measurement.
{"series": "recombinative desorption, as the site changes (reaction: Cl* + H* → HCl(g); crystal: Si; face: (001)-2×1; cover of the other sites: H; a guest atom: with one As atom in the nearest like top site that isn't bonded to the site)", "what_changes": "the site", "about": "These values are gathered from the members' own records, and the series may have further members that aren't given here. A pair of members is compared in the methods that have both. The methods disagree on it if two put it in opposite orders, each by more than any stated margin, and it's otherwise too close to tell if one is within that margin. Signs are counted likewise. A percentage is null where the mean size is within the margin. Agreement between methods doesn't show that they're right.", "quantities": [{"quantity": "the barrier from the lowest earlier minimum on the surface to the saddle, in eV", "methods_and_checks": ["Plane-wave PAW DFT on slabs in the DFT code, with no zero-point terms. A learned potential proposed the structures, r²SCAN+rVV10 converged them, and any other method is a single point on those. This sort of step missed our check against measurements. Against 6 measured barriers to the desorption of H₂ from Si, Ge and diamond, and of HCl and HBr from Ge, with zero-point terms added and the lowest of our mechanisms for each, r²SCAN+rVV10 was off by 0.33 eV on average (15% of their mean size), and too high in 4. On the same structures the error was 0.34 eV (15%) in HSE06-D3(BJ), 0.43 eV (19%) in rev-vdW-DF2, 0.49 eV (21%) in RPBE. Of 8 differences over 0.3 eV between those cases, r²SCAN+rVV10 had the right sign in 8, and was off by 0.63 eV (39%) on average. Most of the references rest on desorption peaks with an assumed prefactor, and are uncertain by about 15%. The largest misses, on diamond, are each for one mechanism. RPBE has no dispersion term, so can put a state that dispersion binds, as it does a large adsorbed molecule, far too high. The methods' agreement is therefore also counted without it."], "members": [{"member": "at neighbouring atoms of two dimers in one row (Si–Cl and Si–H)", "r²SCAN+rVV10": 2.99, "HSE06-D3(BJ)": 2.96, "rev-vdW-DF2": 2.74, "RPBE": 2.7}, {"member": "at the two atoms of one dimer (Si–Cl and Si–H)", "note": "Its own record lists a doubt. Its saddle is very loose, or another motion's.", "r²SCAN+rVV10": 2.81, "HSE06-D3(BJ)": 2.71, "rev-vdW-DF2": 2.56, "RPBE": 2.52}], "agreement": {"margin": 0.03, "all methods but RPBE": {"on_each_member's_sign": {"agree": 2, "disagree": 0}, "on_each_pair's_order": {"agree": 1, "disagree": 0}}, "all methods": {"on_each_member's_sign": {"agree": 2, "disagree": 0}, "on_each_pair's_order": {"agree": 1, "disagree": 0}}, "HSE06-D3(BJ) against r²SCAN+rVV10": {"on_each_member's_sign": {"agree": 2, "disagree": 0}, "on_each_pair's_order": {"agree": 1, "disagree": 0}, "mean_difference": -0.065, "mean_absolute_difference_as_percent_of_the_mean_size": 2.2, "mean_absolute_difference_in_changes_between_members_as_percent_of_their_mean_size": 38.9}, "rev-vdW-DF2 against r²SCAN+rVV10": {"on_each_member's_sign": {"agree": 2, "disagree": 0}, "on_each_pair's_order": {"agree": 1, "disagree": 0}, "mean_difference": -0.25, "mean_absolute_difference_as_percent_of_the_mean_size": 8.6, "mean_absolute_difference_in_changes_between_members_as_percent_of_their_mean_size": 0.0}, "RPBE against r²SCAN+rVV10": {"on_each_member's_sign": {"agree": 2, "disagree": 0}, "on_each_pair's_order": {"agree": 1, "disagree": 0}, "mean_difference": -0.29, "mean_absolute_difference_as_percent_of_the_mean_size": 10.0, "mean_absolute_difference_in_changes_between_members_as_percent_of_their_mean_size": 0.0}}}, {"quantity": "the largest rise on the whole way from the reactants to the products, any desorption included, in eV", "methods_and_checks": ["Plane-wave PAW DFT on slabs in the DFT code, with no zero-point terms. A learned potential proposed the structures, r²SCAN+rVV10 converged them, and any other method is a single point on those. This sort of step missed our check against measurements. Against 6 measured barriers to the desorption of H₂ from Si, Ge and diamond, and of HCl and HBr from Ge, with zero-point terms added and the lowest of our mechanisms for each, r²SCAN+rVV10 was off by 0.33 eV on average (15% of their mean size), and too high in 4. On the same structures the error was 0.34 eV (15%) in HSE06-D3(BJ), 0.43 eV (19%) in rev-vdW-DF2, 0.49 eV (21%) in RPBE. Of 8 differences over 0.3 eV between those cases, r²SCAN+rVV10 had the right sign in 8, and was off by 0.63 eV (39%) on average. Most of the references rest on desorption peaks with an assumed prefactor, and are uncertain by about 15%. The largest misses, on diamond, are each for one mechanism. RPBE has no dispersion term, so can put a state that dispersion binds, as it does a large adsorbed molecule, far too high. The methods' agreement is therefore also counted without it."], "members": [{"member": "at neighbouring atoms of two dimers in one row (Si–Cl and Si–H)", "r²SCAN+rVV10": 3.15, "HSE06-D3(BJ)": 3.14, "rev-vdW-DF2": 3.09, "RPBE": 2.74}, {"member": "at the two atoms of one dimer (Si–Cl and Si–H)", "note": "Its own record lists a doubt.", "r²SCAN+rVV10": 3.05, "HSE06-D3(BJ)": 3.0, "rev-vdW-DF2": 2.8, "RPBE": 2.52}], "agreement": {"margin": 0.03, "all methods but RPBE": {"on_each_member's_sign": {"agree": 2, "disagree": 0}, "on_each_pair's_order": {"agree": 1, "disagree": 0}}, "all methods": {"on_each_member's_sign": {"agree": 2, "disagree": 0}, "on_each_pair's_order": {"agree": 1, "disagree": 0}}, "HSE06-D3(BJ) against r²SCAN+rVV10": {"on_each_member's_sign": {"agree": 2, "disagree": 0}, "on_each_pair's_order": {"agree": 1, "disagree": 0}, "mean_difference": -0.03, "mean_absolute_difference_as_percent_of_the_mean_size": 1.0, "mean_absolute_difference_in_changes_between_members_as_percent_of_their_mean_size": 40.0}, "rev-vdW-DF2 against r²SCAN+rVV10": {"on_each_member's_sign": {"agree": 2, "disagree": 0}, "on_each_pair's_order": {"agree": 1, "disagree": 0}, "mean_difference": -0.155, "mean_absolute_difference_as_percent_of_the_mean_size": 5.0, "mean_absolute_difference_in_changes_between_members_as_percent_of_their_mean_size": 190.0}, "RPBE against r²SCAN+rVV10": {"on_each_member's_sign": {"agree": 2, "disagree": 0}, "on_each_pair's_order": {"agree": 1, "disagree": 0}, "mean_difference": -0.47, "mean_absolute_difference_as_percent_of_the_mean_size": 15.2, "mean_absolute_difference_in_changes_between_members_as_percent_of_their_mean_size": 120.0}}}, {"quantity": "the reaction energy, in eV", "methods_and_checks": ["Plane-wave PAW DFT on slabs in the DFT code, with no zero-point terms. A learned potential proposed the structures, r²SCAN+rVV10 converged them, and any other method is a single point on those. This sort of step missed our check against measurements. Against 6 measured barriers to the desorption of H₂ from Si, Ge and diamond, and of HCl and HBr from Ge, with zero-point terms added and the lowest of our mechanisms for each, r²SCAN+rVV10 was off by 0.33 eV on average (15% of their mean size), and too high in 4. On the same structures the error was 0.34 eV (15%) in HSE06-D3(BJ), 0.43 eV (19%) in rev-vdW-DF2, 0.49 eV (21%) in RPBE. Of 8 differences over 0.3 eV between those cases, r²SCAN+rVV10 had the right sign in 8, and was off by 0.63 eV (39%) on average. Most of the references rest on desorption peaks with an assumed prefactor, and are uncertain by about 15%. The largest misses, on diamond, are each for one mechanism. RPBE has no dispersion term, so can put a state that dispersion binds, as it does a large adsorbed molecule, far too high. The methods' agreement is therefore also counted without it."], "members": [{"member": "at neighbouring atoms of two dimers in one row (Si–Cl and Si–H)", "r²SCAN+rVV10": 3.15, "HSE06-D3(BJ)": 3.14, "rev-vdW-DF2": 3.09, "RPBE": 2.74}, {"member": "at the two atoms of one dimer (Si–Cl and Si–H)", "note": "Its own record lists a doubt.", "r²SCAN+rVV10": 3.05, "HSE06-D3(BJ)": 3.0, "rev-vdW-DF2": 2.8, "RPBE": 2.49}], "agreement": {"margin": 0.03, "all methods but RPBE": {"on_each_member's_sign": {"agree": 2, "disagree": 0}, "on_each_pair's_order": {"agree": 1, "disagree": 0}}, "all methods": {"on_each_member's_sign": {"agree": 2, "disagree": 0}, "on_each_pair's_order": {"agree": 1, "disagree": 0}}, "HSE06-D3(BJ) against r²SCAN+rVV10": {"on_each_member's_sign": {"agree": 2, "disagree": 0}, "on_each_pair's_order": {"agree": 1, "disagree": 0}, "mean_difference": -0.03, "mean_absolute_difference_as_percent_of_the_mean_size": 1.0, "mean_absolute_difference_in_changes_between_members_as_percent_of_their_mean_size": 40.0}, "rev-vdW-DF2 against r²SCAN+rVV10": {"on_each_member's_sign": {"agree": 2, "disagree": 0}, "on_each_pair's_order": {"agree": 1, "disagree": 0}, "mean_difference": -0.155, "mean_absolute_difference_as_percent_of_the_mean_size": 5.0, "mean_absolute_difference_in_changes_between_members_as_percent_of_their_mean_size": 190.0}, "RPBE against r²SCAN+rVV10": {"on_each_member's_sign": {"agree": 2, "disagree": 0}, "on_each_pair's_order": {"agree": 1, "disagree": 0}, "mean_difference": -0.485, "mean_absolute_difference_as_percent_of_the_mean_size": 15.6, "mean_absolute_difference_in_changes_between_members_as_percent_of_their_mean_size": 150.0}}}]}